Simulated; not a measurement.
{"material": "amorphous Zr₀.₉La₀.₁O₁.₉₅ on 4H-SiC", "family": "amorphous insulators on GaN and silicon carbide", "design": {"channel": "4H-SiC", "host": "Zr", "guest": "La", "share": 0.1, "nitrogen": 0}, "what": "one periodic stack of amorphous Zr₀.₉La₀.₁O₁.₉₅ and 4H-SiC(0001), with two interfaces", "formula": "La4Zr31C120H24O80Si120", "method": "Quenched from the melt with the learned potential PET-MAD, and partly relaxed in r²SCAN with the channel's inner planes held. The barriers use this stack's line-up, HSE06 edges for the channel, and dielectric-dependent PBE0 edges for the vibrating glass. The channel is two mirrored halves, whose backs are capped with hydrogen and face each other across a gap.", "check_against_measurements": {"summary": "Barriers for holes were compared with 18 photoemission values from three groups, mostly of simple oxides on GaN. A change of insulator within one group's values was 0.63 eV off, against 1.03 eV for predicting no change, but among the metal oxides alone it was hardly better than predicting no change. Barriers for electrons failed the same check (1.6 eV off, no better than no change), and oxynitrides, the interface's own dipole and the other properties are unchecked.", "properties": {"barrier for holes": {"bar": "missed, with an error in a change of 0.63 eV, where 0.5 was allowed and predicting no change gives 1.03", "least_change_taken_as_resolved": "0.65 eV"}}, "failed": {"barrier for electrons": "an error in a change of 1.63 eV, against a bar of 0.50 and 1.60 for predicting no change"}}, "known_limit": "Against 12 measured cases on GaN and SiC, ten of this method's conduction edges were within about 0.8 eV, as often high as low. MgO's was about 3 eV too low, and that of an oxide of Al and Ti 1.5 eV too high. So a change in the barrier for electrons between insulators was no better than predicting none.", "caveats": ["By our own rule, a cell is partly crystallised if its cations' strongest Bragg peak is over half a perfect crystal's. Glassy ones have 0.15 to 0.4 of it, and some lie between.", "The hybrid's gaps of these glasses can miss those of real films by about 2 eV either way. Silica's is 9.9 eV against a measured 8.9 (Afanas'ev and Stesmans, 2000), and MgO's barriers on GaN are 2.3 eV for holes and 0.1 for electrons, against a measured 1.2 and 2.8 (Supardan and colleagues, 2019)."], "quench_ps": 13.8, "partly_crystallised": false, "strongest_bragg_peak_of_the_cations": 0.302, "barriers_ev": {"electrons": 0.413, "holes": 2.015}, "r2scan_gap_at_one_k_point_ev": 2.465, "largest_force_left_ev_angstrom": 0.044, "structure_from_learned_potential": {"lattice_angstrom": [[9.228, 5.328, 0.0], [-9.228, 5.328, 0.0], [0.0, 0.0, 46.249]], "sites_fractional": [["Si", 0.0023, 0.5005, 0.5921], ["Si", 0.1685, 0.8344, 0.592], ["Si", 0.0057, 0.0031, 0.5925], ["Si", 0.1722, 0.3352, 0.592], ["Si", 0.335, 0.667, 0.593], ["Si", 0.337, 0.1669, 0.5925], ["Si", 0.5031, 0.5027, 0.5932], ["Si", 0.6675, 0.8334, 0.5921], ["Si", 0.4996, 0.9985, 0.5922], ["Si", 0.6705, 0.3337, 0.5934], ["Si", 0.8356, 0.667, 0.5912], ["Si", 0.8353, 0.1653, 0.5928], ["C", 0.1687, 0.6667, 0.5791], ["C", 0.3343, 0.0004, 0.5785], ["C", 0.1706, 0.1687, 0.5788], ["C", 0.336, 0.5017, 0.5791], ["C", 0.5002, 0.8318, 0.5789], ["C", 0.5041, 0.3351, 0.58], ["C", 0.6684, 0.6674, 0.5788], ["C", 0.8365, 0.0006, 0.5792], ["C", 0.6694, 0.1668, 0.5795], ["C", 0.8357, 0.4991, 0.5786], ["C", 0.0024, 0.8355, 0.5789], ["C", 0.0024, 0.3329, 0.5795], ["Si", 0.1671, 0.6666, 0.5381], ["Si", 0.3334, 0.0001, 0.538], ["Si", 0.1673, 0.167, 0.538], ["Si", 0.3338, 0.5005, 0.5382], ["Si", 0.4996, 0.8327, 0.5382], ["Si", 0.5009, 0.3337, 0.5386], ["Si", 0.6666, 0.6666, 0.5381], ["Si", 0.8338, 0.0002, 0.5382], ["Si", 0.6672, 0.1669, 0.5384], ["Si", 0.8335, 0.4994, 0.538], ["Si", 0.0004, 0.834, 0.538], ["Si", 0.0001, 0.3331, 0.5382], ["C", 0.1667, 0.5, 0.5246], ["C", 0.3333, 0.8333, 0.5246], ["C", 0.1667, 1.0, 0.5246], ["C", 0.3333, 0.3333, 0.5246], ["C", 0.5, 0.6667, 0.5246], ["C", 0.5, 0.1667, 0.5246], ["C", 0.6667, 0.5, 0.5246], ["C", 0.8333, 0.8333, 0.5246], ["C", 0.6667, 1.0, 0.5246], ["C", 0.8333, 0.3333, 0.5246], ["C", 0.0, 0.6667, 0.5246], ["C", 0.0, 0.1667, 0.5246], ["Si", 0.1667, 0.5, 0.4837], ["Si", 0.3333, 0.8333, 0.4837], ["Si", 0.1667, 1.0, 0.4837], ["Si", 0.3333, 0.3333, 0.4837], ["Si", 0.5, 0.6667, 0.4837], ["Si", 0.5, 0.1667, 0.4837], ["Si", 0.6667, 0.5, 0.4837], ["Si", 0.8333, 0.8333, 0.4837], ["Si", 0.6667, 1.0, 0.4837], ["Si", 0.8333, 0.3333, 0.4837], ["Si", 0.0, 0.6667, 0.4837], ["Si", 0.0, 0.1667, 0.4837], ["C", 0.1667, 0.6667, 0.47], ["C", 0.3333, 0.0, 0.47], ["C", 0.1667, 0.1667, 0.47], ["C", 0.3333, 0.5, 0.47], ["C", 0.5, 0.8333, 0.47], ["C", 0.5, 0.3333, 0.47], ["C", 0.6667, 0.6667, 0.47], ["C", 0.8333, 0.0, 0.47], ["C", 0.6667, 0.1667, 0.47], ["C", 0.8333, 0.5, 0.47], ["C", 0.0, 0.8333, 0.47], ["C", 0.0, 0.3333, 0.47], ["Si", 0.1667, 0.6667, 0.4292], ["Si", 0.3333, 0.0, 0.4292], ["Si", 0.1667, 0.1667, 0.4292], ["Si", 0.3333, 0.5, 0.4292], ["Si", 0.5, 0.8333, 0.4292], ["Si", 0.5, 0.3333, 0.4292], ["Si", 0.6667, 0.6667, 0.4292], ["Si", 0.8333, 0.0, 0.4292], ["Si", 0.6667, 0.1667, 0.4292], ["Si", 0.8333, 0.5, 0.4292], ["Si", 0.0, 0.8333, 0.4292], ["Si", 0.0, 0.3333, 0.4292], ["C", 1.0, 0.5, 0.4157], ["C", 0.1667, 0.8333, 0.4157], ["C", 0.0, 0.0, 0.4157], ["C", 0.1667, 0.3333, 0.4157], ["C", 0.3333, 0.6667, 0.4157], ["C", 0.3333, 0.1667, 0.4157], ["C", 0.5, 0.5, 0.4157], ["C", 0.6667, 0.8333, 0.4157], ["C", 0.5, 1.0, 0.4157], ["C", 0.6667, 0.3333, 0.4157], ["C", 0.8333, 0.6667, 0.4157], ["C", 0.8333, 0.1667, 0.4157], ["Si", 1.0, 0.5, 0.3748], ["Si", 0.1667, 0.8333, 0.3748], ["Si", 0.0, 0.0, 0.3748], ["Si", 0.1667, 0.3333, 0.3748], ["Si", 0.3333, 0.6667, 0.3748], ["Si", 0.3333, 0.1667, 0.3748], ["Si", 0.5, 0.5, 0.3748], ["Si", 0.6667, 0.8333, 0.3748], ["Si", 0.5, 1.0, 0.3748], ["Si", 0.6667, 0.3333, 0.3748], ["Si", 0.8333, 0.6667, 0.3748], ["Si", 0.8333, 0.1667, 0.3748], ["C", 0.1667, 0.6667, 0.3611], ["C", 0.3333, 0.0, 0.3611], ["C", 0.1667, 0.1667, 0.3611], ["C", 0.3333, 0.5, 0.3611], ["C", 0.5, 0.8333, 0.3611], ["C", 0.5, 0.3333, 0.3611], ["C", 0.6667, 0.6667, 0.3611], ["C", 0.8333, 0.0, 0.3611], ["C", 0.6667, 0.1667, 0.3611], ["C", 0.8333, 0.5, 0.3611], ["C", 0.0, 0.8333, 0.3611], ["C", 0.0, 0.3333, 0.3611], ["H", 0.1667, 0.6667, 0.338], ["H", 0.3333, 0.0, 0.338], ["H", 0.1667, 0.1667, 0.338], ["H", 0.3333, 0.5, 0.338], ["H", 0.5, 0.8333, 0.338], ["H", 0.5, 0.3333, 0.338], ["H", 0.6667, 0.6667, 0.338], ["H", 0.8333, 0.0, 0.338], ["H", 0.6667, 0.1667, 0.338], ["H", 0.8333, 0.5, 0.338], ["H", 0.0, 0.8333, 0.338], ["H", 0.0, 0.3333, 0.338], ["Si", 0.0006, 0.5038, 0.9986], ["Si", 0.1674, 0.8376, 0.0003], ["Si", 0.9988, 0.0033, 0.001], ["Si", 0.1621, 0.3349, 0.999], ["Si", 0.3366, 0.6744, 0.9991], ["Si", 0.3324, 0.1702, 0.9988], ["Si", 0.4999, 0.5024, 0.9995], ["Si", 0.6675, 0.8341, 0.0011], ["Si", 0.4998, 0.0063, 0.0009], ["Si", 0.6694, 0.3388, 0.9984], ["Si", 0.8317, 0.6684, 0.0003], ["Si", 0.8328, 0.1683, 0.0004], ["C", 0.1679, 0.6704, 0.013], ["C", 0.3325, 0.0048, 0.0135], ["C", 0.1665, 0.1705, 0.0132], ["C", 0.332, 0.5023, 0.0119], ["C", 0.5018, 0.8384, 0.0139], ["C", 0.5, 0.3353, 0.0124], ["C", 0.6646, 0.6666, 0.014], ["C", 0.8332, 0.0018, 0.0142], ["C", 0.6678, 0.1721, 0.0131], ["C", 0.8342, 0.5027, 0.0132], ["C", 0.9994, 0.836, 0.0133], ["C", 0.9991, 0.3362, 0.0132], ["Si", 0.1668, 0.6672, 0.054], ["Si", 0.3331, 0.0009, 0.0544], ["Si", 0.1669, 0.1676, 0.0543], ["Si", 0.333, 0.5003, 0.0538], ["Si", 0.5, 0.834, 0.0545], ["Si", 0.5001, 0.3336, 0.0539], ["Si", 0.6659, 0.6661, 0.0546], ["Si", 0.8333, 0.0003, 0.0548], ["Si", 0.6671, 0.1681, 0.0542], ["Si", 0.8335, 0.5001, 0.0541], ["Si", 0.9999, 0.8336, 0.0544], ["Si", 0.0, 0.3341, 0.0542], ["C", 0.1667, 0.5, 0.0679], ["C", 0.3333, 0.8333, 0.0679], ["C", 0.1667, 1.0, 0.0679], ["C", 0.3333, 0.3333, 0.0679], ["C", 0.5, 0.6667, 0.0679], ["C", 0.5, 0.1667, 0.0679], ["C", 0.6667, 0.5, 0.0679], ["C", 0.8333, 0.8333, 0.0679], ["C", 0.6667, 1.0, 0.0679], ["C", 0.8333, 0.3333, 0.0679], ["C", 0.0, 0.6667, 0.0679], ["C", 0.0, 0.1667, 0.0679], ["Si", 0.1667, 0.5, 0.1089], ["Si", 0.3333, 0.8333, 0.1089], ["Si", 0.1667, 1.0, 0.1089], ["Si", 0.3333, 0.3333, 0.1089], ["Si", 0.5, 0.6667, 0.1089], ["Si", 0.5, 0.1667, 0.1089], ["Si", 0.6667, 0.5, 0.1089], ["Si", 0.8333, 0.8333, 0.1089], ["Si", 0.6667, 1.0, 0.1089], ["Si", 0.8333, 0.3333, 0.1089], ["Si", 0.0, 0.6667, 0.1089], ["Si", 0.0, 0.1667, 0.1089], ["C", 0.1667, 0.6667, 0.1225], ["C", 0.3333, 0.0, 0.1225], ["C", 0.1667, 0.1667, 0.1225], ["C", 0.3333, 0.5, 0.1225], ["C", 0.5, 0.8333, 0.1225], ["C", 0.5, 0.3333, 0.1225], ["C", 0.6667, 0.6667, 0.1225], ["C", 0.8333, 0.0, 0.1225], ["C", 0.6667, 0.1667, 0.1225], ["C", 0.8333, 0.5, 0.1225], ["C", 0.0, 0.8333, 0.1225], ["C", 0.0, 0.3333, 0.1225], ["Si", 0.1667, 0.6667, 0.1633], ["Si", 0.3333, 0.0, 0.1633], ["Si", 0.1667, 0.1667, 0.1633], ["Si", 0.3333, 0.5, 0.1633], ["Si", 0.5, 0.8333, 0.1633], ["Si", 0.5, 0.3333, 0.1633], ["Si", 0.6667, 0.6667, 0.1633], ["Si", 0.8333, 0.0, 0.1633], ["Si", 0.6667, 0.1667, 0.1633], ["Si", 0.8333, 0.5, 0.1633], ["Si", 0.0, 0.8333, 0.1633], ["Si", 0.0, 0.3333, 0.1633], ["C", 1.0, 0.5, 0.1768], ["C", 0.1667, 0.8333, 0.1768], ["C", 0.0, 0.0, 0.1768], ["C", 0.1667, 0.3333, 0.1768], ["C", 0.3333, 0.6667, 0.1768], ["C", 0.3333, 0.1667, 0.1768], ["C", 0.5, 0.5, 0.1768], ["C", 0.6667, 0.8333, 0.1768], ["C", 0.5, 1.0, 0.1768], ["C", 0.6667, 0.3333, 0.1768], ["C", 0.8333, 0.6667, 0.1768], ["C", 0.8333, 0.1667, 0.1768], ["Si", 1.0, 0.5, 0.2178], ["Si", 0.1667, 0.8333, 0.2178], ["Si", 0.0, 0.0, 0.2178], ["Si", 0.1667, 0.3333, 0.2178], ["Si", 0.3333, 0.6667, 0.2178], ["Si", 0.3333, 0.1667, 0.2178], ["Si", 0.5, 0.5, 0.2178], ["Si", 0.6667, 0.8333, 0.2178], ["Si", 0.5, 1.0, 0.2178], ["Si", 0.6667, 0.3333, 0.2178], ["Si", 0.8333, 0.6667, 0.2178], ["Si", 0.8333, 0.1667, 0.2178], ["C", 0.1667, 0.6667, 0.2314], ["C", 0.3333, 0.0, 0.2314], ["C", 0.1667, 0.1667, 0.2314], ["C", 0.3333, 0.5, 0.2314], ["C", 0.5, 0.8333, 0.2314], ["C", 0.5, 0.3333, 0.2314], ["C", 0.6667, 0.6667, 0.2314], ["C", 0.8333, 0.0, 0.2314], ["C", 0.6667, 0.1667, 0.2314], ["C", 0.8333, 0.5, 0.2314], ["C", 0.0, 0.8333, 0.2314], ["C", 0.0, 0.3333, 0.2314], ["H", 0.1667, 0.6667, 0.2545], ["H", 0.3333, 0.0, 0.2545], ["H", 0.1667, 0.1667, 0.2545], ["H", 0.3333, 0.5, 0.2545], ["H", 0.5, 0.8333, 0.2545], ["H", 0.5, 0.3333, 0.2545], ["H", 0.6667, 0.6667, 0.2545], ["H", 0.8333, 0.0, 0.2545], ["H", 0.6667, 0.1667, 0.2545], ["H", 0.8333, 0.5, 0.2545], ["H", 0.0, 0.8333, 0.2545], ["H", 0.0, 0.3333, 0.2545], ["O", 0.2833, 0.0596, 0.8019], ["O", 0.8811, 0.5072, 0.8017], ["Zr", 0.8252, 0.5147, 0.6547], ["O", 0.2402, 0.5415, 0.7952], ["Zr", 0.948, 0.1357, 0.9335], ["O", 0.3299, 0.3387, 0.6786], ["O", 0.0556, 0.0749, 0.8001], ["Zr", 0.4042, 0.9659, 0.8209], ["O", 0.8676, 0.3567, 0.678], ["O", 0.2213, 0.0183, 0.6881], ["Zr", 0.0521, 0.6434, 0.8348], ["O", 0.9915, 0.9351, 0.7259], ["O", 0.9757, 0.4119, 0.8432], ["O", 0.1768, 0.3403, 0.6283], ["Zr", 0.8006, 0.0087, 0.8753], ["O", 0.7834, 0.1039, 0.838], ["O", 0.445, 0.9035, 0.8568], ["O", 0.2741, 0.4844, 0.904], ["O", 0.153, 0.3265, 0.9628], ["La", 0.5173, 0.3972, 0.7176], ["Zr", 0.8301, 0.9457, 0.6559], ["O", 0.5, 0.4045, 0.8225], ["O", 0.3586, 0.152, 0.7484], ["O", 0.1839, 0.1857, 0.9171], ["Zr", 0.8154, 0.2875, 0.815], ["O", 0.9632, 0.2963, 0.7283], ["Zr", 0.151, 0.0599, 0.8373], ["O", 0.8841, 0.642, 0.8514], ["O", 0.4998, 0.645, 0.693], ["Zr", 0.2018, 0.1393, 0.6604], ["O", 0.1693, 0.851, 0.9646], ["O", 0.3281, 0.6612, 0.6294], ["O", 0.1816, 0.6242, 0.8692], ["O", 0.1098, 0.1816, 0.747], ["Zr", 0.3567, 0.9961, 0.7176], ["O", 0.9316, 0.95, 0.852], ["Zr", 0.9467, 0.7948, 0.882], ["O", 0.8305, 0.6169, 0.9076], ["O", 0.6205, 0.4092, 0.7636], ["Zr", 0.1227, 0.3998, 0.8698], ["O", 0.4975, 0.5137, 0.6283], ["O", 0.9289, 0.9592, 0.9086], ["O", 0.668, 0.8312, 0.9657], ["Zr", 0.7948, 0.6068, 0.7777], ["O", 0.0014, 0.011, 0.9646], ["La", 0.6151, 0.1133, 0.6652], ["O", 0.9454, 0.8154, 0.7789], ["O", 0.2134, 0.7755, 0.8055], ["Zr", 0.2149, 0.7316, 0.6582], ["O", 0.8357, 0.1585, 0.9653], ["Zr", 0.5606, 0.9002, 0.9422], ["O", 0.2067, 0.8619, 0.7484], ["Zr", 0.0139, 0.3293, 0.6552], ["O", 0.3329, 0.3685, 0.7783], ["O", 0.908, 0.5756, 0.738], ["O", 0.8449, 0.1653, 0.6293], ["Zr", 0.8875, 0.7275, 0.7118], ["O", 0.7273, 0.0317, 0.9153], ["O", 0.1753, 0.5519, 0.7417], ["La", 0.8011, 0.9322, 0.8009], ["O", 0.7341, 0.9825, 0.6915], ["O", 0.5004, 0.4974, 0.9629], ["Zr", 0.5843, 0.7878, 0.7285], ["O", 0.32, 0.1694, 0.9629], ["O", 0.3689, 0.8797, 0.6806], ["O", 0.7618, 0.9604, 0.7497], ["O", 0.1678, 0.8272, 0.6272], ["O", 0.8617, 0.8066, 0.6747], ["Zr", 0.1496, 0.9998, 0.938], ["Zr", 0.3075, 0.7409, 0.7687], ["O", 0.1727, 0.5145, 0.6763], ["O", 0.4111, 0.7917, 0.9125], ["O", 0.0159, 0.0147, 0.6284], ["O", 0.6659, 0.6735, 0.7987], ["O", 0.3884, 0.5479, 0.8473], ["O", 0.7094, 0.6727, 0.7351], ["O", 0.011, 0.1519, 0.6765], ["Zr", 0.4408, 0.5521, 0.8023], ["O", 0.0085, 0.5107, 0.9637], ["La", 0.1617, 0.6643, 0.9306], ["O", 0.8358, 0.6563, 0.626], ["Zr", 0.4223, 0.726, 0.873], ["O", 0.9342, 0.2618, 0.7867], ["O", 0.6405, 0.8079, 0.8713], ["Zr", 0.6871, 0.5125, 0.9376], ["O", 0.4997, 0.0126, 0.9655], ["O", 0.6735, 0.8412, 0.6273], ["O", 0.0021, 0.4958, 0.6283], ["O", 0.4516, 0.8747, 0.7339], ["Zr", 0.922, 0.0871, 0.7223], ["Zr", 0.4132, 0.3604, 0.863], ["O", 0.3316, 0.1632, 0.6276], ["O", 0.3617, 0.1618, 0.8558], ["Zr", 0.4601, 0.2616, 0.7878], ["Zr", 0.1292, 0.3647, 0.7668], ["O", 0.6742, 0.3547, 0.9627], ["O", 0.9709, 0.2448, 0.8948], ["O", 0.7196, 0.5195, 0.6883], ["O", 0.527, 0.1853, 0.7021], ["O", 0.3511, 0.6941, 0.9639], ["O", 0.4645, 0.6647, 0.7609], ["O", 0.1299, 0.8688, 0.8503], ["O", 0.8171, 0.6646, 0.9653], ["O", 0.1923, 0.2692, 0.8528], ["Zr", 0.0075, 0.4937, 0.7148], ["Zr", 0.3241, 0.3765, 0.934], ["O", 0.4997, 0.4142, 0.9059], ["O", 0.124, 0.854, 0.9082], ["O", 0.0205, 0.654, 0.6829], ["O", 0.4958, 0.9952, 0.6266], ["Zr", 0.3811, 0.5302, 0.6603], ["Zr", 0.129, 0.0042, 0.7646], ["O", 0.5847, 0.1832, 0.8074], ["O", 0.6835, 0.3381, 0.6293], ["O", 0.4839, 0.8762, 0.7952]]}, "structure_after_r2scan": {"lattice_angstrom": [[9.228, 5.328, 0.0], [-9.228, 5.328, 0.0], [0.0, 0.0, 46.249]], "sites_fractional": [["Si", 0.0015, 0.4998, 0.5922], ["Si", 0.1675, 0.8333, 0.5921], ["Si", 0.0044, 0.0013, 0.5925], ["Si", 0.1714, 0.3338, 0.5923], ["Si", 0.3343, 0.666, 0.593], ["Si", 0.3358, 0.1655, 0.5927], ["Si", 0.5021, 0.5013, 0.5932], ["Si", 0.6661, 0.8317, 0.5921], ["Si", 0.4982, 0.9969, 0.5924], ["Si", 0.6688, 0.3321, 0.5934], ["Si", 0.8344, 0.666, 0.5914], ["Si", 0.8335, 0.1635, 0.5929], ["C", 0.168, 0.6659, 0.5792], ["C", 0.3335, 0.9993, 0.5786], ["C", 0.1696, 0.1674, 0.579], ["C", 0.3351, 0.5005, 0.5792], ["C", 0.4996, 0.831, 0.579], ["C", 0.5027, 0.3338, 0.58], ["C", 0.6675, 0.6662, 0.5788], ["C", 0.8353, 0.9992, 0.5793], ["C", 0.668, 0.1654, 0.5796], ["C", 0.8347, 0.4982, 0.5788], ["C", 0.0014, 0.8341, 0.579], ["C", 0.0015, 0.3318, 0.5798], ["Si", 0.167, 0.6665, 0.5382], ["Si", 0.3332, 0.9999, 0.5381], ["Si", 0.1672, 0.1667, 0.5381], ["Si", 0.3337, 0.5003, 0.5382], ["Si", 0.4995, 0.8324, 0.5382], ["Si", 0.5007, 0.3335, 0.5386], ["Si", 0.6664, 0.6664, 0.5381], ["Si", 0.8337, 0.9999, 0.5382], ["Si", 0.667, 0.1666, 0.5385], ["Si", 0.8333, 0.4993, 0.5381], ["Si", 0.0003, 0.8338, 0.5381], ["Si", 0.0, 0.3329, 0.5383], ["C", 0.1667, 0.5, 0.5246], ["C", 0.3333, 0.8333, 0.5246], ["C", 0.1667, 1.0, 0.5246], ["C", 0.3333, 0.3333, 0.5246], ["C", 0.5, 0.6667, 0.5246], ["C", 0.5, 0.1667, 0.5246], ["C", 0.6667, 0.5, 0.5246], ["C", 0.8333, 0.8333, 0.5246], ["C", 0.6667, 1.0, 0.5246], ["C", 0.8333, 0.3333, 0.5246], ["C", 0.0, 0.6667, 0.5246], ["C", 0.0, 0.1667, 0.5246], ["Si", 0.1667, 0.5, 0.4837], ["Si", 0.3333, 0.8333, 0.4837], ["Si", 0.1667, 1.0, 0.4837], ["Si", 0.3333, 0.3333, 0.4837], ["Si", 0.5, 0.6667, 0.4837], ["Si", 0.5, 0.1667, 0.4837], ["Si", 0.6667, 0.5, 0.4837], ["Si", 0.8333, 0.8333, 0.4837], ["Si", 0.6667, 1.0, 0.4837], ["Si", 0.8333, 0.3333, 0.4837], ["Si", 0.0, 0.6667, 0.4837], ["Si", 0.0, 0.1667, 0.4837], ["C", 0.1667, 0.6667, 0.47], ["C", 0.3333, 0.0, 0.47], ["C", 0.1667, 0.1667, 0.47], ["C", 0.3333, 0.5, 0.47], ["C", 0.5, 0.8333, 0.47], ["C", 0.5, 0.3333, 0.47], ["C", 0.6667, 0.6667, 0.47], ["C", 0.8333, 0.0, 0.47], ["C", 0.6667, 0.1667, 0.47], ["C", 0.8333, 0.5, 0.47], ["C", 0.0, 0.8333, 0.47], ["C", 0.0, 0.3333, 0.47], ["Si", 0.1667, 0.6667, 0.4292], ["Si", 0.3333, 0.0, 0.4292], ["Si", 0.1667, 0.1667, 0.4292], ["Si", 0.3333, 0.5, 0.4292], ["Si", 0.5, 0.8333, 0.4292], ["Si", 0.5, 0.3333, 0.4292], ["Si", 0.6667, 0.6667, 0.4292], ["Si", 0.8333, 0.0, 0.4292], ["Si", 0.6667, 0.1667, 0.4292], ["Si", 0.8333, 0.5, 0.4292], ["Si", 0.0, 0.8333, 0.4292], ["Si", 0.0, 0.3333, 0.4292], ["C", 1.0, 0.5, 0.4157], ["C", 0.1667, 0.8333, 0.4157], ["C", 0.0, 0.0, 0.4157], ["C", 0.1667, 0.3333, 0.4157], ["C", 0.3333, 0.6667, 0.4157], ["C", 0.3333, 0.1667, 0.4157], ["C", 0.5, 0.5, 0.4157], ["C", 0.6667, 0.8333, 0.4157], ["C", 0.5, 1.0, 0.4157], ["C", 0.6667, 0.3333, 0.4157], ["C", 0.8333, 0.6667, 0.4157], ["C", 0.8333, 0.1667, 0.4157], ["Si", 1.0, 0.5, 0.3748], ["Si", 0.1667, 0.8333, 0.3748], ["Si", 0.0, 0.0, 0.3748], ["Si", 0.1667, 0.3333, 0.3748], ["Si", 0.3333, 0.6667, 0.3748], ["Si", 0.3333, 0.1667, 0.3748], ["Si", 0.5, 0.5, 0.3748], ["Si", 0.6667, 0.8333, 0.3748], ["Si", 0.5, 1.0, 0.3748], ["Si", 0.6667, 0.3333, 0.3748], ["Si", 0.8333, 0.6667, 0.3748], ["Si", 0.8333, 0.1667, 0.3748], ["C", 0.1667, 0.6667, 0.3611], ["C", 0.3333, 0.0, 0.3611], ["C", 0.1667, 0.1667, 0.3611], ["C", 0.3333, 0.5, 0.3611], ["C", 0.5, 0.8333, 0.3611], ["C", 0.5, 0.3333, 0.3611], ["C", 0.6667, 0.6667, 0.3611], ["C", 0.8333, 0.0, 0.3611], ["C", 0.6667, 0.1667, 0.3611], ["C", 0.8333, 0.5, 0.3611], ["C", 0.0, 0.8333, 0.3611], ["C", 0.0, 0.3333, 0.3611], ["H", 0.1667, 0.6667, 0.338], ["H", 0.3333, 0.0, 0.338], ["H", 0.1667, 0.1667, 0.338], ["H", 0.3333, 0.5, 0.338], ["H", 0.5, 0.8333, 0.338], ["H", 0.5, 0.3333, 0.338], ["H", 0.6667, 0.6667, 0.338], ["H", 0.8333, 0.0, 0.338], ["H", 0.6667, 0.1667, 0.338], ["H", 0.8333, 0.5, 0.338], ["H", 0.0, 0.8333, 0.338], ["H", 0.0, 0.3333, 0.338], ["Si", 0.9991, 0.5011, 0.9991], ["Si", 0.166, 0.8342, 0.0006], ["Si", 0.9972, 0.0006, 0.0013], ["Si", 0.1609, 0.3325, 0.9999], ["Si", 0.3348, 0.672, 0.9996], ["Si", 0.3302, 0.1668, 0.9989], ["Si", 0.4973, 0.4995, 0.9996], ["Si", 0.6662, 0.832, 0.0013], ["Si", 0.4989, 0.0035, 0.0006], ["Si", 0.6677, 0.3362, 0.9986], ["Si", 0.8297, 0.6654, 0.0004], ["Si", 0.8323, 0.1662, 0.0001], ["C", 0.1665, 0.668, 0.0133], ["C", 0.3319, 0.0022, 0.0134], ["C", 0.1651, 0.1677, 0.0135], ["C", 0.331, 0.5007, 0.0124], ["C", 0.5007, 0.8364, 0.014], ["C", 0.4982, 0.3329, 0.0124], ["C", 0.6631, 0.6645, 0.014], ["C", 0.832, 0.9998, 0.0142], ["C", 0.6668, 0.1696, 0.0129], ["C", 0.8329, 0.5006, 0.0134], ["C", 0.9979, 0.8334, 0.0134], ["C", 0.9975, 0.3339, 0.0135], ["Si", 0.1666, 0.6668, 0.0542], ["Si", 0.3331, 0.0006, 0.0543], ["Si", 0.1666, 0.1669, 0.0543], ["Si", 0.3329, 0.5001, 0.0539], ["Si", 0.4999, 0.8338, 0.0545], ["Si", 0.4996, 0.333, 0.0538], ["Si", 0.6656, 0.6657, 0.0546], ["Si", 0.8332, 0.0, 0.0547], ["Si", 0.667, 0.1677, 0.0541], ["Si", 0.8332, 0.4997, 0.0541], ["Si", 0.9995, 0.833, 0.0544], ["Si", 0.9994, 0.3335, 0.0542], ["C", 0.1667, 0.5, 0.0679], ["C", 0.3333, 0.8333, 0.0679], ["C", 0.1667, 1.0, 0.0679], ["C", 0.3333, 0.3333, 0.0679], ["C", 0.5, 0.6667, 0.0679], ["C", 0.5, 0.1667, 0.0679], ["C", 0.6667, 0.5, 0.0679], ["C", 0.8333, 0.8333, 0.0679], ["C", 0.6667, 1.0, 0.0679], ["C", 0.8333, 0.3333, 0.0679], ["C", 0.0, 0.6667, 0.0679], ["C", 0.0, 0.1667, 0.0679], ["Si", 0.1667, 0.5, 0.1089], ["Si", 0.3333, 0.8333, 0.1089], ["Si", 0.1667, 1.0, 0.1089], ["Si", 0.3333, 0.3333, 0.1089], ["Si", 0.5, 0.6667, 0.1089], ["Si", 0.5, 0.1667, 0.1089], ["Si", 0.6667, 0.5, 0.1089], ["Si", 0.8333, 0.8333, 0.1089], ["Si", 0.6667, 1.0, 0.1089], ["Si", 0.8333, 0.3333, 0.1089], ["Si", 0.0, 0.6667, 0.1089], ["Si", 0.0, 0.1667, 0.1089], ["C", 0.1667, 0.6667, 0.1225], ["C", 0.3333, 0.0, 0.1225], ["C", 0.1667, 0.1667, 0.1225], ["C", 0.3333, 0.5, 0.1225], ["C", 0.5, 0.8333, 0.1225], ["C", 0.5, 0.3333, 0.1225], ["C", 0.6667, 0.6667, 0.1225], ["C", 0.8333, 0.0, 0.1225], ["C", 0.6667, 0.1667, 0.1225], ["C", 0.8333, 0.5, 0.1225], ["C", 0.0, 0.8333, 0.1225], ["C", 0.0, 0.3333, 0.1225], ["Si", 0.1667, 0.6667, 0.1633], ["Si", 0.3333, 0.0, 0.1633], ["Si", 0.1667, 0.1667, 0.1633], ["Si", 0.3333, 0.5, 0.1633], ["Si", 0.5, 0.8333, 0.1633], ["Si", 0.5, 0.3333, 0.1633], ["Si", 0.6667, 0.6667, 0.1633], ["Si", 0.8333, 0.0, 0.1633], ["Si", 0.6667, 0.1667, 0.1633], ["Si", 0.8333, 0.5, 0.1633], ["Si", 0.0, 0.8333, 0.1633], ["Si", 0.0, 0.3333, 0.1633], ["C", 1.0, 0.5, 0.1768], ["C", 0.1667, 0.8333, 0.1768], ["C", 0.0, 0.0, 0.1768], ["C", 0.1667, 0.3333, 0.1768], ["C", 0.3333, 0.6667, 0.1768], ["C", 0.3333, 0.1667, 0.1768], ["C", 0.5, 0.5, 0.1768], ["C", 0.6667, 0.8333, 0.1768], ["C", 0.5, 1.0, 0.1768], ["C", 0.6667, 0.3333, 0.1768], ["C", 0.8333, 0.6667, 0.1768], ["C", 0.8333, 0.1667, 0.1768], ["Si", 1.0, 0.5, 0.2178], ["Si", 0.1667, 0.8333, 0.2178], ["Si", 0.0, 0.0, 0.2178], ["Si", 0.1667, 0.3333, 0.2178], ["Si", 0.3333, 0.6667, 0.2178], ["Si", 0.3333, 0.1667, 0.2178], ["Si", 0.5, 0.5, 0.2178], ["Si", 0.6667, 0.8333, 0.2178], ["Si", 0.5, 1.0, 0.2178], ["Si", 0.6667, 0.3333, 0.2178], ["Si", 0.8333, 0.6667, 0.2178], ["Si", 0.8333, 0.1667, 0.2178], ["C", 0.1667, 0.6667, 0.2314], ["C", 0.3333, 0.0, 0.2314], ["C", 0.1667, 0.1667, 0.2314], ["C", 0.3333, 0.5, 0.2314], ["C", 0.5, 0.8333, 0.2314], ["C", 0.5, 0.3333, 0.2314], ["C", 0.6667, 0.6667, 0.2314], ["C", 0.8333, 0.0, 0.2314], ["C", 0.6667, 0.1667, 0.2314], ["C", 0.8333, 0.5, 0.2314], ["C", 0.0, 0.8333, 0.2314], ["C", 0.0, 0.3333, 0.2314], ["H", 0.1667, 0.6667, 0.2545], ["H", 0.3333, 0.0, 0.2545], ["H", 0.1667, 0.1667, 0.2545], ["H", 0.3333, 0.5, 0.2545], ["H", 0.5, 0.8333, 0.2545], ["H", 0.5, 0.3333, 0.2545], ["H", 0.6667, 0.6667, 0.2545], ["H", 0.8333, 0.0, 0.2545], ["H", 0.6667, 0.1667, 0.2545], ["H", 0.8333, 0.5, 0.2545], ["H", 0.0, 0.8333, 0.2545], ["H", 0.0, 0.3333, 0.2545], ["O", 0.2796, 0.0532, 0.8016], ["O", 0.878, 0.5025, 0.8014], ["Zr", 0.8246, 0.5129, 0.6539], ["O", 0.2341, 0.5344, 0.7954], ["Zr", 0.9371, 0.1193, 0.9327], ["O", 0.3276, 0.3348, 0.6786], ["O", 0.0476, 0.0625, 0.8002], ["Zr", 0.4041, 0.9639, 0.8208], ["O", 0.8655, 0.3524, 0.6779], ["O", 0.2199, 0.0152, 0.688], ["Zr", 0.0473, 0.6345, 0.8343], ["O", 0.9879, 0.9295, 0.7262], ["O", 0.9678, 0.402, 0.8434], ["O", 0.1762, 0.3375, 0.6286], ["Zr", 0.795, 0.0037, 0.874], ["O", 0.776, 0.0975, 0.8368], ["O", 0.4346, 0.9115, 0.8586], ["O", 0.2384, 0.4609, 0.9072], ["O", 0.1536, 0.3245, 0.9641], ["La", 0.5155, 0.3905, 0.7167], ["Zr", 0.8263, 0.9417, 0.6554], ["O", 0.4938, 0.398, 0.8217], ["O", 0.3515, 0.1459, 0.7482], ["O", 0.1673, 0.1698, 0.9182], ["Zr", 0.8117, 0.2825, 0.8145], ["O", 0.9623, 0.2928, 0.7286], ["Zr", 0.1457, 0.0506, 0.8373], ["O", 0.8809, 0.6277, 0.8524], ["O", 0.4961, 0.6396, 0.6929], ["Zr", 0.1989, 0.1354, 0.6601], ["O", 0.1662, 0.843, 0.9649], ["O", 0.326, 0.6584, 0.6294], ["O", 0.1782, 0.6163, 0.868], ["O", 0.1025, 0.1737, 0.7476], ["Zr", 0.3536, 0.9896, 0.7179], ["O", 0.9273, 0.9437, 0.8525], ["Zr", 0.9399, 0.7849, 0.8821], ["O", 0.8125, 0.6104, 0.9072], ["O", 0.6155, 0.4002, 0.7629], ["Zr", 0.1173, 0.3895, 0.8698], ["O", 0.497, 0.5104, 0.6284], ["O", 0.9159, 0.941, 0.9089], ["O", 0.6656, 0.8278, 0.9659], ["Zr", 0.7894, 0.5992, 0.7769], ["O", 0.997, 0.0029, 0.9649], ["La", 0.6131, 0.1112, 0.6649], ["O", 0.9417, 0.8053, 0.7789], ["O", 0.2136, 0.772, 0.8056], ["Zr", 0.2131, 0.729, 0.6578], ["O", 0.8355, 0.1543, 0.965], ["Zr", 0.552, 0.8862, 0.9422], ["O", 0.2047, 0.8565, 0.7488], ["Zr", 0.0113, 0.3258, 0.655], ["O", 0.329, 0.3644, 0.7781], ["O", 0.9042, 0.57, 0.7377], ["O", 0.8414, 0.161, 0.6295], ["Zr", 0.8852, 0.7227, 0.7113], ["O", 0.719, 0.0137, 0.9149], ["O", 0.1709, 0.5493, 0.7421], ["La", 0.7901, 0.922, 0.8012], ["O", 0.731, 0.9802, 0.6909], ["O", 0.4938, 0.4919, 0.963], ["Zr", 0.5799, 0.782, 0.7283], ["O", 0.3138, 0.1628, 0.9629], ["O", 0.3656, 0.8716, 0.6815], ["O", 0.7588, 0.9543, 0.7494], ["O", 0.1656, 0.8261, 0.6274], ["O", 0.8602, 0.8058, 0.6749], ["Zr", 0.1427, 0.9872, 0.9385], ["Zr", 0.305, 0.7348, 0.7691], ["O", 0.1711, 0.5101, 0.6763], ["O", 0.4112, 0.7681, 0.9113], ["O", 0.013, 0.0122, 0.6285], ["O", 0.6598, 0.6644, 0.7984], ["O", 0.3781, 0.5352, 0.8483], ["O", 0.7072, 0.6683, 0.7349], ["O", 0.0089, 0.1488, 0.6765], ["Zr", 0.4354, 0.5466, 0.8024], ["O", 0.0067, 0.5069, 0.9641], ["La", 0.1587, 0.6505, 0.9306], ["O", 0.8341, 0.6571, 0.6263], ["Zr", 0.4159, 0.7274, 0.8702], ["O", 0.9334, 0.2571, 0.7869], ["O", 0.6319, 0.8085, 0.865], ["Zr", 0.678, 0.5067, 0.9384], ["O", 0.4989, 0.0054, 0.9651], ["O", 0.6693, 0.8362, 0.6274], ["O", 0.0011, 0.4953, 0.6285], ["O", 0.4518, 0.8735, 0.7355], ["Zr", 0.9187, 0.0825, 0.722], ["Zr", 0.4107, 0.3505, 0.8625], ["O", 0.3309, 0.1614, 0.6279], ["O", 0.3589, 0.152, 0.8551], ["Zr", 0.4536, 0.2552, 0.7871], ["Zr", 0.1253, 0.3596, 0.7664], ["O", 0.6703, 0.3501, 0.963], ["O", 0.958, 0.2255, 0.893], ["O", 0.7199, 0.5152, 0.688], ["O", 0.5254, 0.1787, 0.7029], ["O", 0.3485, 0.6918, 0.9643], ["O", 0.4589, 0.6569, 0.7603], ["O", 0.1215, 0.8597, 0.8499], ["O", 0.8132, 0.658, 0.9654], ["O", 0.1894, 0.258, 0.8539], ["Zr", 0.0052, 0.4894, 0.7146], ["Zr", 0.3116, 0.3618, 0.9347], ["O", 0.4838, 0.4033, 0.9059], ["O", 0.1139, 0.839, 0.9088], ["O", 0.0193, 0.6509, 0.6828], ["O", 0.4918, 0.9903, 0.6269], ["Zr", 0.3788, 0.5264, 0.6599], ["Zr", 0.1224, 0.996, 0.7645], ["O", 0.5788, 0.1758, 0.8068], ["O", 0.6816, 0.3356, 0.6294], ["O", 0.4822, 0.8576, 0.7984]]}, "definitions": "The barrier for holes is the channel's valence edge less the insulator's, and that for electrons is the insulator's conduction edge less the channel's. By our own rule, the glass's valence edge passes over one filled level for every 20 anions, which in oxides usually puts it 0.2 to 0.7 eV under the highest, and with nitrogen can put it further. Its conduction edge passes over up to as many empty levels that are spread over fewer than ten atoms.", "run_times": ["r²SCAN and HSE06 on the channel's crystal (8 atoms): 8 s on 16 vCPUs (Intel Xeon).", "melt, quench and vibrations of the glass with PET-MAD, 6 runs (103 atoms): 1,222 to 3,414 s each on 4 vCPUs (AMD EPYC, Intel Xeon).", "r²SCAN relaxation of the glass in the DFT code, 6 runs (103 atoms): 112 to 885 s each on 16 vCPUs (AMD EPYC, Intel Xeon).", "levels of the glass in the DFT code, once with HSE06 and twice with dielectric-dependent PBE0, 6 runs (103 atoms): 249 to 346 s each on 16 vCPUs (AMD EPYC, Intel Xeon).", "melt and quench of the insulator on the channel with PET-MAD, 10 runs (283 atoms): 1,343 to 1,985 s each on 16 vCPUs (AMD EPYC).", "r²SCAN relaxation of the stack in the DFT code, 10 runs (379 atoms): 257 to 617 s each on 16 vCPUs (Intel Xeon)."]}